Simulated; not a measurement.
{"step": "Ru(Me-amd)2* → Ru(Me-amd)* + Me-amd*", "abbreviations": {"Me-amd": "N,N'-dimethylacetamidinate, C4H9N2"}, "face": "RuAl(100)", "about": "Part of a network of reactions for the thermal atomic layer deposition of RuAl on itself. The slab was cut from the crystal at rev-vdW-DF2's lattice (a = 2.993 Å), and is 8.8 Å thick, with its lowest 57% of atoms held and Al outermost. In rev-vdW-DF2 it had the lowest surface energy of 8 endings of 5 low-index faces that aren't polar, each in its smallest cell, at chemical potentials midway between those of the film's equilibria with its two neighbouring solids. In rev-vdW-DF2's tests of this slab with Cl, CO and an adatom, a finer k-mesh than the energies' moved an energy of adsorption by up to 0.02 eV (0.9%), a wider cell (where the site was the same) by 0.02 eV (0.9%), and more held layers by 0.02 eV (1.2%), where the percentages are of those energies' mean size.", "method": "Plane-wave PAW DFT in our DFT code. rev-vdW-DF2 made the structures and vibrations, from starts that learned potentials proposed, and r²SCAN+rVV10, optB88-vdW and RPBE are single points on those structures. optB88-vdW is close kin to rev-vdW-DF2, so their agreement shows little, and RPBE has no dispersion, so it binds large fragments too weakly. A star marks what is adsorbed. Each fragment is alone in its cell on a clean face, where a film that grows is crowded and rough. Energies are electronic, with no zero-point energy unless they say so. The slab is Al72Ru54, with its lowest 72 atoms held, in a cell of 1.61 nm² by 27.5 Å, with a dipole correction. Its k-mesh is 2×2 shifted for structures and 3×3 for energies, which are extrapolated from a Gaussian smearing of 0.2 eV. Each energy had a search for lower electronic states. rev-vdW-DF2's also tested for a magnet, and the other methods have spin only where it found one. Wavenumbers are with the slab held still, so by the reduced mass the stretch of a bond to one of its atoms is too low, by up to about half where that atom is much the lighter. Reactants and products are each at their lowest found, and apart, from runs that aren't among those timed here. Atoms count as bonded within 1.22 times the sum of their covalent radii plus 0.1 Å, and hollows of different stacking aren't told apart.", "search": "The learned potential PET-MAD began 32 scans, and refined the lowest, which it also tried at 24 other places. Another learned potential climbed from 32 copies of the lowest tops. DFT tried 3 of the lowest paths, and a lower one may exist. Moves between sites and conformers are taken to be faster than the step. One calculator jumped between all these structures, which is the likely cause of any warning on its trajectory's energy.", "known_errors": ["Against 15 barriers of small molecules on Ru, Rh, Ir and NiAl, derived from measurements (three are those of functionals that match molecular beams, one of them RPBE), the mean absolute error was 0.41 eV (46% of the mean size) in rev-vdW-DF2, 0.50 (55%) in r²SCAN+rVV10, 0.35 (39%) in optB88-vdW and 0.16 (18%) in RPBE. On average rev-vdW-DF2 put the 7 from the gas 0.56 eV (77%) too low, the 5 splittings on the surface 0.29 eV (31%) too low and the 3 recombinations 0.28 eV (22%) too high. In rev-vdW-DF2, 29 differences between them of over 0.2 eV (0.87 on average) were 58% off, and 86% had the right sign. So rev-vdW-DF2 missed our pass mark (0.2 eV and 25%, with differences under 50% off and 85% right in sign). RPBE met it. Trends between faces are barely tested. No measured case had a halogen, a precursor or a large ligand, or was on Mo or a silicide.", "In all 26 whole reactions that were checked against tabulated enthalpies (of metal halides, carbonyls and RuO₄), all four methods put the way from the gaseous precursor to the film too far uphill, by a mean 1.6 to 1.9 eV a molecule (47% to 57% of the mean size). Their spread doesn't show this error, and how it's shared among the steps is unknown.", "A random 162 steps were searched again on PET-MAD alone, about three times as hard and from another seed. In rev-vdW-DF2 its top was over 0.1 eV lower (about 14% of a typical barrier) in 24, and that much higher in 11. Only 10 of the lower ones were converged saddles that lead to the products, and those were at most 0.5 eV lower.", "As a test of the program alone, VASP made r²SCAN+rVV10 single points on the same structures for 1099 steps of smaller fragments without spin. Its barriers differed from our DFT code's by a mean 0.004 eV (0.6% of their mean size), and by at most 0.03."], "outcome": "The top is a saddle that was converged on DFT's forces, with a negative curvature along its mode. DFT relaxations from its two sides gave the structures before and after it. Those could stop at 0.05 eV/Å, so either may be a shelf and no true minimum. The saddle's mode hardly changes the reacting Ru–N distance, so it's mainly another motion, such as a turn, a slide or an approach to the slab.", "top_above_the_reactants_eV": {"rev-vdW-DF2": 1.34, "r²SCAN+rVV10": 1.54, "optB88-vdW": 1.24, "RPBE": 0.92, "range": "0.62 eV, 49% of their mean size (0.30 eV without RPBE)"}, "reaction_energy_eV": {"rev-vdW-DF2": -0.01, "r²SCAN+rVV10": 0.1, "optB88-vdW": -0.15, "RPBE": -0.55, "range": "0.65 eV, 321% of their mean size (0.25 eV without RPBE)", "signs": "differ"}, "rates": {"about": "By transition-state theory, at kT/h over the highest in free energy of the top and the two sides, with no tunnelling, diffusion or count of equivalent paths. Where two fragments meet, a constant is per site, and is to be multiplied by both coverages. The adsorbate's atoms vibrate harmonically on a rigid slab, with imaginary modes and those under 50 cm⁻¹ raised to that, which understates the entropy of what is loosely bound.", "°C": [200, 300, 400], "forward": {"rev-vdW-DF2_zero_point_change_to_the_top_eV": -0.05, "rev-vdW-DF2_prefactor_over_the_top_at_300_°C_per_s": "3.3e+14", "log10_rate_constant_per_s": {"rev-vdW-DF2": [0.6, 3.2, 4.9], "r²SCAN+rVV10": [-1.4, 1.4, 3.5], "optB88-vdW": [1.8, 4.1, 5.7], "RPBE": [5.2, 6.9, 8.1], "range": [6.6, 5.5, 4.6], "range_without_RPBE": [3.2, 2.7, 2.2]}}, "backward": {"rev-vdW-DF2_zero_point_change_to_the_top_eV": -0.03, "rev-vdW-DF2_prefactor_over_the_top_at_300_°C_per_s": "1.1e+13", "log10_rate_constant_per_s": {"rev-vdW-DF2": [-1.1, 1.4, 3.2], "r²SCAN+rVV10": [-1.9, 0.7, 2.6], "optB88-vdW": [-1.4, 1.2, 3.0], "RPBE": [-2.3, 0.4, 2.3], "range": [1.2, 1.0, 0.9], "range_without_RPBE": [0.8, 0.7, 0.6]}}}, "in_rev-vdW-DF2": {"apart": {"Ru(Me-amd)2*": "Ru to 4 Al; N to 1 Al (×4)", "Ru(Me-amd)*": "Ru to 4 Al and 1 Ru; N to 1 Al (×2)", "Me-amd*": "N to 1 Al (×2)"}, "along_the_path": {"before": {"eV_against_the_top_on_the_structures_mesh": -0.81, "parting_Ru1–N27_Å": 2.21, "bonded": "Ru to 4 Al; N to 1 Al (×2)"}, "top": {"eV_against_the_top_on_the_structures_mesh": 0.0, "parting_Ru1–N27_Å": 3.08, "bonded": "Ru to 4 Al and 1 Ru; N to 2 Al; N to 1 Al"}, "after": {"eV_against_the_top_on_the_structures_mesh": -1.47, "parting_Ru1–N27_Å": 4.36, "bonded": "Ru to 4 Al and 1 Ru; N to 1 Al (×2)"}}, "at_the_top": {"bonds_to_the_slab_Å": {"Ru1–Al(s)": [2.42, 2.48, 2.62, 2.67], "Ru1–Ru(s)": [2.77], "N21–Al(s)": [2.12, 2.43], "N27–Al(s)": [2.06]}, "own_bonds_Å": {"Ru1–N6": 2.11, "C2–N6": 1.45, "Ru1–C7": 2.34, "N6–C7": 1.35, "C7–C8": 1.5, "Ru1–N12": 2.11, "C7–N12": 1.35, "N12–C13": 1.45, "C17–N21": 1.47, "N21–C22": 1.37, "C22–C23": 1.5, "C22–N27": 1.34, "N27–C28": 1.47}, "bader_charge_e": -2.53, "bader_charges_e": {"Ru1": -1.03, "C2": 0.34, "N6": -1.05, "C7": 0.89, "C8": 0.01, "N12": -1.05, "C13": 0.34, "C17": 0.3, "N21": -1.34, "C22": 0.96, "C23": 0.01, "N27": -1.32, "C28": 0.31}, "work_function_eV": {"clean": 3.39, "with_it": 2.87}, "d_band_centre_of_the_bonded_atoms_when_clean_eV": -1.23, "largest_move_of_a_slab_atom_Å": 0.3, "wavenumbers_cm-1": "28 38 43 53 68 69 84 94 103 109 133 145 175 190 198 207 212 214 224 226 237 249 254 296 313 350 354 385 451 495 513 528 544 557 584 760 797 924 941 991 993 1016 1033 1068 1069 1080 1081 1097 1103 1108 1128 1131 1143 1309 1337 1340 1353 1364 1377 1388 1401 1402 1406 1419 1423 1428 1430 1433 1436 1441 1444 1449 1458 1463 1472 2845 2850 2897 2904 2911 2913 2920 2933 2953 2959 2977 2983 2986 2987 2999 3024 3043 3064", "structure_Å": "Ru1 0.00 0.00 1.54; C2 -1.22 2.27 3.46; H3 -1.37 2.52 4.53; H4 -2.20 2.32 2.96; H5 -0.58 3.06 3.02; N6 -0.68 0.93 3.31; C7 0.59 0.69 3.70; C8 1.46 1.70 4.38; H9 0.89 2.28 5.12; H10 2.32 1.24 4.87; H11 1.85 2.42 3.63; N12 0.98 -0.55 3.33; C13 2.36 -0.95 3.50; H14 3.10 -0.24 3.07; H15 2.51 -1.92 3.01; H16 2.60 -1.08 4.58; C17 -3.88 -0.59 2.80; H18 -3.32 -0.12 3.62; H19 -4.72 -1.17 3.21; H20 -4.31 0.20 2.17; N21 -2.97 -1.39 1.95; C22 -2.19 -2.29 2.62; C23 -2.55 -2.65 4.04; H24 -2.01 -1.97 4.72; H25 -3.62 -2.56 4.23; H26 -2.24 -3.68 4.28; N27 -1.11 -2.83 2.06; C28 -0.25 -3.66 2.91; H29 0.06 -3.11 3.81; H30 0.66 -3.91 2.34; H31 -0.72 -4.61 3.20; Ru(s) -0.13 -0.24 -1.22; Al(s) -0.25 -2.32 0.25; Al(s) -0.01 1.95 0.11; Al(s) -2.25 -0.35 0.25; Al(s) 2.02 -0.14 0.11; Al(s) -4.21 -2.27 0.05"}}, "notes": ["Whatever has over nine atoms other than H is in a wider cell than the rest. Each energy is taken against its own cell's clean slab."], "doubts": ["Some of these results are doubtful; see the notes after them."], "notes_on_the_results": {"doubts": ["On a rigid slab the saddle has no imaginary mode, so its lowest one is left out of the rates."]}, "run_times": ["a search for a fragment's poses with the learned potential PET-MAD (157 atoms): 1,442 s on 16 vCPUs (AMD EPYC).", "a search for a step's saddles with the learned potential PET-MAD (157 atoms): 3,809 s on 16 vCPUs (AMD EPYC).", "rev-vdW-DF2 search for a saddle and its ends in our DFT code, with the learned potential PET-MAD choosing the steps, 2 runs (157 atoms): 2,818 to 4,340 s each on 16 vCPUs (Intel Xeon).", "rev-vdW-DF2 relaxation of a slab in our DFT code (126 atoms): 84 s on 16 vCPUs (AMD EPYC).", "rev-vdW-DF2 single point on a slab in our DFT code, with a search for lower electronic states, 3 runs (126 to 157 atoms): 52 to 526 s each on 16 vCPUs (AMD EPYC, Intel Xeon).", "r²SCAN+rVV10 single point on a slab in our DFT code, with a search for lower electronic states, 2 runs (126 to 157 atoms): 325 to 521 s each on 16 vCPUs (AMD EPYC, Intel Xeon).", "optB88-vdW single point on a slab in our DFT code, with a search for lower electronic states, 2 runs (126 to 157 atoms): 91 to 93 s each on 16 vCPUs (AMD EPYC).", "RPBE single point on a slab in our DFT code, with a search for lower electronic states, 2 runs (126 to 157 atoms): 63 to 100 s each on 16 vCPUs (AMD EPYC, Intel Xeon).", "searches for saddles and their ends with a learned potential, and not DFT (157 atoms): 35 s on one shared H100.", "rev-vdW-DF2 force constants of an adsorbate by finite differences in our DFT code, 6 runs (157 atoms): 765 to 2,640 s each on 16 vCPUs (AMD EPYC, Intel Xeon)."]}